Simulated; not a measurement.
{"formula": "Sr3CaO4", "space_group": "Cmmm", "property": "dielectric response", "method": {"name": "r²SCAN perturbation theory, at 0 K", "program": "dft", "known_error": "In our tests against measurements, in r²SCAN, electronic permittivities of main-group and closed-shell compounds were typically 4% too high (65 crystals), and static ones under 20 were 4% off (85, mostly measured at room temperature)."}, "notes": ["The indices and the reflectance, at normal incidence, hold well below the gap and above the vibrations, and the polarisability is by Clausius and Mossotti's relation.", "Tensors have x along a and y in the plane of a and b, and a Born tensor is that of the atom at its site's listed position, with a row for each direction of the field. An element's sites are numbered in the structure's order.", "The listed frequencies are harmonic, at Γ and transverse, with each degenerate set given once. Stability away from Γ wasn't calculated.", "The remaining notes are on the crystal's structure and ground state.", "The gap in r²SCAN is typically 20 to 30% too narrow, by our tests."], "caution": "The crystal's structure or ground state is in some doubt; see the notes after the results.", "values": {"static_permittivity": 18.3, "electronic_permittivity": 3.53, "ionic_permittivity": 14.7, "refractive_index": 1.88, "principal_refractive_indices": [1.878, 1.879, 1.879], "birefringence": 0.0, "reflectance_below_the_gap": 0.093, "electronic_polarisability_Å3_per_formula_unit": 14.3, "static_permittivity_tensor": [[17.9, 0, 0], [0, 18.6, 0], [0, 0, 18.4]], "electronic_permittivity_tensor": [[3.53, 0, 0], [0, 3.53, 0], [0, 0, 3.53]], "born_charges_e": [{"site": "Sr1", "mean": 2.42, "tensor": [[2.43, 0, 0], [0, 2.44, 0], [0, 0, 2.4]]}, {"site": "Sr2", "mean": 2.41, "tensor": [[2.42, -0.03, 0], [-0.03, 2.4, 0], [0, 0, 2.42]]}, {"site": "Ca", "mean": 2.34, "tensor": [[2.31, 0, 0], [0, 2.36, 0], [0, 0, 2.34]]}, {"site": "O1", "mean": -2.39, "tensor": [[-2.37, 0, 0], [0, -2.42, 0], [0, 0, -2.37]]}, {"site": "O2", "mean": -2.41, "tensor": [[-2.43, 0, 0], [0, -2.37, 0], [0, 0, -2.42]]}], "infrared_active_frequencies_cm-1": [110, 111, 119, 147, 152, 190, 196, 198, 226, 256, 264, 277, 288, 354], "permittivity_that_each_adds": [0.09, 0.0, 0.0, 0.0, 0.03, 3.23, 3.9, 3.86, 1.5, 0.08, 0.34, 0.92, 0.57, 0.19], "other_optical_frequencies_cm-1": [118, 241, 245, 315, 320, 422, 464], "highest_polar_longitudinal_frequency_cm-1": 496}, "structure": {"cell": {"a": 7.181, "b": 10.146, "c": 3.587}, "sites": [["Sr", "2a", 0, 0, 0], ["Sr", "4f", 0.25, 0.25, 0.5], ["Ca", "2b", 0.5, 0, 0], ["O", "4h", 0.2589, 0, 0.5], ["O", "4i", 0, 0.2551, 0]], "relaxed_in": "r²SCAN", "starting_structure": "a calculated one from the Alexandria database"}, "ground_state": {"method": "r²SCAN", "program": "dft", "energy_above_hull_meV_per_atom": 27, "magnetic_order": "none"}, "notes_on_the_results": {"notes": ["Of the 14.7 that the ions add to the mean permittivity, 3.90 comes from the vibration at 196 cm⁻¹ (kinetic energy 85% O and 11% Sr), 3.86 from that at 198 cm⁻¹ (84% O and 11% Sr) and 3.23 from that at 190 cm⁻¹ (50% O, 29% Sr and 22% Ca). The polar vibrations' mean frequency, weighted by what each adds and taken over inverse squares, is 205 cm⁻¹.", "The lowest optical vibration's kinetic energy is 78% Sr and 18% Ca, and the highest one's 100% O.", "The structure's symmetry forbids piezoelectricity.", "The remaining notes are on the crystal's structure and ground state.", "Learned potentials relaxed some other structures of this formula and put them higher, and DFT didn't calculate them, so one may still be lower."]}, "run_times": {"this_property": ["r²SCAN DFPT Γ-point phonons, permittivity and Born charges with their ground state (8 atoms, 80 k-points, further k-points of its own for the field's response): 9 s on 16 vCPUs (AMD EPYC)."]}}